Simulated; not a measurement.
{"formula": "TlAgTeBr6", "space_group": "P312", "property": "orbital make-up of the electronic states", "method": {"name": "r²SCAN+rVV10, with Löwdin's projections of the states", "program": "our DFT code", "known_error": "In our tests on 61 crystals, our DFT code and VASP agreed within 0.05 eV on a centre and 1 point on a share nine times in ten, but another choice of orbitals often changes a share by 10 to 60% of itself, and typically moves a centre by 0.1 eV, or by 0.3 for an early metal's d and 0.7 for a metal's p."}, "notes": ["Our DFT code projects the states on free atoms' orbitals, made orthogonal by Löwdin's method, and our own script averages over energy, so counts and shares are approximate.", "A shell's centre is the mean energy of the middle 80% of its filled states, over all its element's atoms, and its marks are the means around their 10% and 90% points. Its count includes its share of the bonds, so a formally empty shell has one too.", "Energies are from the valence-band top, and states are counted down to −12 eV, or −17 for Tl 6s, Tl 6p, Te 5s, Te 5p and Br 4p. A shell may have gaps between its marks, so its centre is a mean and needn't be a level. Weight in a distant band can pull a mark far out, and the centre too.", "The shares of the highest filled and the lowest empty state are means over any states that are degenerate with them. Those within 0.3 eV can differ, since a flatter band nearby can outweigh that state.", "The rest of the states lies in shells that aren't named, such as most elements' outer s, or in no orbital, as between the atoms. Most metals' empty p shells aren't projected on, so their neighbours' counts and shares take in part of that weight.", "These states are calculated without spin–orbit coupling, which would split Br 4p, Te 5p and Tl 6p.", "The remaining notes are on the crystal's structure and ground state.", "r²SCAN+rVV10 puts Cu's and Ag's filled d levels too high, so such a compound's gap is typically 1 to 2 eV too narrow, and can close.", "With spin–orbit coupling a gap in r²SCAN+rVV10 is usually too narrow, so it needn't be nearer the real one than the gap without."], "values": {"filled_shells": {"Tl 6s": {"electrons_per_atom": 2.0, "centre_eV": -3.86, "lower_mark_eV": -5.5, "upper_mark_eV": -0.7}, "Tl 6p": {"electrons_per_atom": 0.8, "centre_eV": null, "lower_mark_eV": null, "upper_mark_eV": -1.1}, "Ag 4d": {"electrons_per_atom": 9.9, "centre_eV": -2.11, "lower_mark_eV": -3.3, "upper_mark_eV": -0.5}, "Te 5s": {"electrons_per_atom": 2.0, "centre_eV": -11.5, "lower_mark_eV": -15.7, "upper_mark_eV": -2.9}, "Te 5p": {"electrons_per_atom": 2.8, "centre_eV": null, "lower_mark_eV": null, "upper_mark_eV": -3.9}, "Br 4p": {"electrons_per_atom": 5.3, "centre_eV": -2.31, "lower_mark_eV": -4.6, "upper_mark_eV": -0.8}}, "shares_within_0.3_eV_of_the_valence_band_top_percent": {"Br 4p": 60, "Ag 4d": 30, "Tl 6s": 7, "Te 5s": 1, "the rest": 1}, "shares_within_0.3_eV_of_the_conduction_band_bottom_percent": {"Te 5p": 46, "Br 4p": 35, "Tl 6p": 11, "the rest": 8}, "shares_of_the_highest_filled_state_percent": {"Br 4p": 62, "Ag 4d": 27, "Tl 6s": 11, "the rest": 1}, "shares_of_the_lowest_empty_state_percent": {"Te 5p": 46, "Br 4p": 32, "Tl 6p": 13, "the rest": 8}}, "structure": {"cell": {"a": 7.208, "c": 6.873}, "sites": [["Tl", "1a", 0, 0, 0], ["Ag", "1d", "1/3", "2/3", 0.5], ["Te", "1f", "2/3", "1/3", 0.5], ["Br", "6l", 0.3733, 0.0128, 0.7309]], "relaxed_in": "r²SCAN+rVV10", "starting_structure": "a calculated one from the Alexandria database"}, "ground_state": {"method": "r²SCAN+rVV10", "program": "our DFT code", "energy_above_hull_meV_per_atom": 51, "magnetic_order": "none"}, "notes_on_the_results": {"notes": ["Part of Tl 6p lies far down, among the s bands, which pull its lower mark down to −14.9 eV, and can pull its centre too, which comes out at −5.13 eV, so neither is given as a value.", "Part of Te 5p lies far down, among the s bands, which pull its lower mark down to −11.9 eV, and can pull its centre too, which comes out at −5.40 eV, so neither is given as a value."]}, "run_times": {"this_property": ["Our DFT code, r²SCAN+rVV10 single point with density of states (9 atoms, 4×4×4 k-mesh, 648-point k-mesh for the density of states): 18 s on 16 vCPUs (Intel Xeon)."]}}